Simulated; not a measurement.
{"formula": "Bi2MgTiO6", "space_group": "P1", "property": "Pockels effect", "method": {"name": "r²SCAN perturbation theory for χ⁽²⁾, the Raman tensors, the Born charges and the vibrations at Γ, in a clamped cell at 0 K and at low optical frequency", "program": "The DFT code, with our own scripts for combining those by Veithen, Gonze and Ghosez's formula", "known_error": "In our tests on ten bulk crystals with gaps over 1.5 eV in r²SCAN, a main entry was typically 16% from the measured one and 0.6 to 1.3 times it, but three or four times off against films of AlN and GaN, and other entries were rougher."}, "notes": ["r is in Voigt's notation, with x along a and y in the plane of a and b. Symmetry gives the entries that aren't listed, and all change sign in the inverted crystal.", "Each largest value is over all polarisations of the light and directions of the field. The field's sense, which isn't given, is the one that makes r positive, and its parts' signs follow that.", "A field E changes the refractive index n by −n³rE/2.", "The electrons' and the ions' parts are given for the six largest entries only.", "Where a cation has a lone pair, as Pb, Bi and Sn can, r²SCAN can greatly overstate the polar distortion, as it did in PbTiO₃ and Sn₂P₂S₆.", "The tests that give the known error had no compound of Bi.", "The values leave out spin–orbit coupling.", "The remaining notes are on the crystal's structure and ground state.", "With spin–orbit coupling a gap in r²SCAN is usually too narrow, so it needn't be nearer the real one than the gap without."], "structure": {"cell": {"a": 5.42, "b": 5.426, "c": 5.935, "alpha": 62.75, "beta": 64.53, "gamma": 88.65}, "sites": [["Bi", "1a", 0, 0, 0], ["Bi", "1a", 0.4697, 0.5579, -0.0047], ["Mg", "1a", 0.3232, 0.8434, 0.4232], ["Ti", "1a", 0.8179, 0.3208, 0.409], ["O", "1a", 0.1292, 0.644, 0.3057], ["O", "1a", 0.144, 0.1694, 0.2811], ["O", "1a", 0.1557, 0.6868, 0.8373], ["O", "1a", 0.6428, 0.646, 0.3012], ["O", "1a", 0.6451, 0.1497, 0.2929], ["O", "1a", 0.6525, 0.1139, 0.7907]], "relaxed_in": "r²SCAN", "starting_structure": "a calculated one from the Alexandria database"}, "values": {"largest_r_pm_per_V": 22.1, "largest_n3r_pm_per_V": 257, "largest_n3r_over_the_permittivity_along_the_field_pm_per_V": 8.46, "of_the_largest_r": {"light_polarised": "at θ = 82° from z and φ = 175° from x", "field": "at θ = 88° from z and φ = 152° from x", "electrons_part_pm_per_V": 1.18, "ions_part_pm_per_V": 21.0, "clamped_permittivity_along_the_field": 64.1, "vibrations_that_give_most": [{"frequency_cm-1": 67, "part_pm_per_V": 11.7, "kinetic_energy": "46% on Bi, 42% on O and 10% on Ti"}, {"frequency_cm-1": 56, "part_pm_per_V": 4.36, "kinetic_energy": "85% on Bi and 15% on O"}]}, "of_the_largest_n3r_over_the_permittivity": {"light_polarised": "at θ = 83° from z and φ = −177° from x", "field": "at θ = 33° from z and φ = −171° from x", "refractive_index": 2.252, "r_pm_per_V": 10.9, "electrons_part_pm_per_V": 1.17, "ions_part_pm_per_V": 9.71, "clamped_permittivity_along_the_field": 14.6, "vibrations_that_give_most": [{"frequency_cm-1": 56, "part_pm_per_V": 2.22, "kinetic_energy": "85% on Bi and 15% on O"}, {"frequency_cm-1": 67, "part_pm_per_V": 2.1, "kinetic_energy": "46% on Bi, 42% on O and 10% on Ti"}]}, "r_pm_per_V": {"r11": -18.6, "r22": -16.7, "r12": 10.4, "r62": -5.75, "r51": 5.46, "r33": 3.54, "r32": -3.44, "r21": 2.69, "r52": 2.4, "r43": -2.21, "r53": 1.8, "r41": 1.57, "r13": 1.54, "r31": 1.07, "r42": 0.93, "r23": -0.72, "r61": 0.69, "r63": 0.48}, "electrons_parts_pm_per_V": {"r11": -1.19, "r22": -1.11, "r12": -0.11, "r62": -0.53, "r51": 0.6, "r33": 0.44}, "ions_parts_pm_per_V": {"r11": -17.4, "r22": -15.6, "r12": 10.5, "r62": -5.22, "r51": 4.86, "r33": 3.1}, "refractive_indices_for_light_polarised": {"at θ = 16° from z and φ = −176° from x": 2.139, "at θ = 79° from z and φ = 53° from x": 2.24, "at θ = 78° from z and φ = −39° from x": 2.301}}, "ground_state": {"method": "r²SCAN", "program": "dft", "energy_above_hull_meV_per_atom": 25, "magnetic_order": "none"}, "notes_on_the_results": {"notes": ["The electrons' response keeps r²SCAN's own gap, which is about 3.3 eV on its k-mesh, though a mesh can miss the band edges. The cell is clamped, as above its acoustic resonances, so the part that a piezoelectric strain adds is left out.", "The product n³r is largest for about the same light and field as r.", "The remaining notes are on the crystal's structure and ground state.", "Another structure of this formula, one from the Materials Project in space group R3, lies 11 meV per atom below the crystal.", "Without spin–orbit coupling, a wide gap in r²SCAN of an oxide of Bi is typically within about 10% of the measured edge of absorption."]}, "run_times": {"this_property": ["r²SCAN DFPT Raman tensors and χ⁽²⁾ with their ground state (10 atoms, 3×3×3 k-mesh, 4×4×4 k-mesh for the density and further k-points of its own for the field's response): 3.6 min on 16 vCPUs (Intel Xeon).", "r²SCAN DFPT Γ-point phonons, permittivity and Born charges with their ground state (10 atoms, 72 k-points, further k-points of its own for the field's response): 56 s on 16 vCPUs (Intel Xeon).", "r²SCAN DFPT Γ-point phonons with their ground state (10 atoms, 294 k-points): 2.2 min on 16 vCPUs (Intel Xeon).", "Together these used 1.8 vCPU-hours."]}}